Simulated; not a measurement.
{"formula": "La2IrZn3", "space_group": "Cm", "property": "plasma frequency and Fermi velocity", "method": {"name": "r²SCAN", "program": "The DFT code and BoltzTraP2 26.3.1", "known_error": "In our tests on 28 metals, its plasma frequencies missed the measured ones by 13% in the median and were mostly too high, most of all in the magnets Fe and FeSn, at 1.7 and 2.6 times the measured."}, "notes": ["BoltzTraP2 interpolated the bands from 1224 irreducible k-points. The sums over the Fermi surface are at 300 K, without spin–orbit coupling. The plasma frequency is Drude's, unscreened. All electrons are taken to have one mean free path λ, which isn't calculated. Correlations that make electrons heavier are left out."], "structure": {"cell": {"a": 10.294, "b": 4.425, "c": 7.285, "beta": 129.06}, "sites": [["La", "2a", 0, 0, 0], ["La", "2a", 0.1088, 0, 0.6049], ["Ir", "2a", 0.4059, 0, 0.6333], ["Zn", "2a", 0.3779, 0, 0.2238], ["Zn", "2a", 0.7156, 0, 0.028], ["Zn", "2a", 0.7336, 0, 0.4153]], "relaxed_in": "r²SCAN", "starting_structure": "a calculated one from the Alexandria database"}, "values": {"plasma_frequency_eV": 3.28, "rms_fermi_velocity_1e5_m_per_s": 3.95, "resistivity_times_mean_free_path_1e-16_ohm_m2": 19.4, "lowest_plasma_frequency_eV": 2.66, "highest_plasma_frequency_eV": 4.08, "resistivity_times_mean_free_path_along_best_axis_1e-16_ohm_m2": 13.9, "resistivity_times_mean_free_path_along_worst_axis_1e-16_ohm_m2": 25.9}, "ground_state": {"method": "r²SCAN", "program": "dft", "energy_above_hull_meV_per_atom": 28, "magnetic_order": "none"}, "notes_on_the_results": {"notes": ["The plasma frequency is 4.08 eV along b, 2.93 at 14° from c and 2.66 at 14° from the normal to the bc plane, with a root mean square of 3.28. On their own k-mesh, these sums have 0.57 states per eV and atom at the Fermi level.", "The resistivity times λ is 13.9 × 10⁻¹⁶ Ω m² along b, 22.6 at 3° from c and 25.9 at 3° from the normal to the bc plane, with a harmonic mean of 19.4."]}, "run_times": {"this_property": ["r²SCAN single point with band energies, 5 runs (6 atoms, 384 k-points): from 13 s (bands at 176 k-points) to 25 s (bands at 1,224 k-points) on 16 vCPUs (AMD EPYC), summing to 86 s.", "BoltzTraP2, band interpolation and Boltzmann transport, 3 runs (6 atoms, 5 bands): from 4 s (176 irreducible k-points) to 9 s (1,224 irreducible k-points) on 4 vCPUs (Intel Xeon), summing to 17 s.", "Together these used 24 vCPU-minutes."]}}